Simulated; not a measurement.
{"formula": "ThOBr", "space_group": "R-3m", "property": "one free layer's structure and bands, and the energy to peel it off the crystal", "method": {"name": "r²SCAN+rVV10, with HSE06 for the gap that is marked so", "program": "dft", "known_error": "In our tests its exfoliation energies lay within the wide scatter of measurements for three crystals and 35% under the one measurement for a fourth, the gaps of 11 monolayers were on average a fifth narrower than tunnelling spectra give on a substrate (which itself narrows them), and the ionisation energies of three dichalcogenides were within 0.15 eV of the usual values on a substrate, so that with the narrow gaps their affinities came out 0.4 to 0.6 eV too large, while wide-gap BN's ionisation energy was 1.5 eV too small. Those tests were all without HSE06."}, "notes": ["The layer's other figures leave out spin–orbit coupling.", "The shortest contact between the crystal's layers is Br–Br.", "The layer was relaxed with about 14 Å of vacuum between its images, keeping its symmetry, and wasn't tested for distortions or unstable vibrations. Its cell is converged to about 0.3% by its stress, with any steps made between relaxations in fixed cells.", "The space group and the ground state are the bulk crystal's, as are the sizes of the errors in the later notes, though their warnings about the method hold for the layer too."], "caution": "Some of these results are doubtful; see the notes after them.", "structure": {"free_layer": {"layer_group_in_its_standard_setting": "p-3m1", "cell": {"a": 4.048, "b": 4.048, "gamma": 120.0}, "columns": ["element", "x", "y", "height_Å"], "atoms": [["Th", 0.3333, 0.6667, -1.391], ["Th", 0.6667, 0.3333, 1.391], ["O", 0.6667, 0.3333, -0.963], ["O", 0.3333, 0.6667, 0.963], ["Br", 0.0, 0.0, -3.449], ["Br", 0.0, 0.0, 3.449]], "relaxed_in": "r²SCAN+rVV10"}, "bulk_crystal": {"cell": {"a": 4.048, "c": 29.998}, "sites": [["Th", "6c", 0, 0, 0.213], ["O", "6c", 0, 0, 0.1346], ["Br", "6c", 0, 0, 0.3852]], "relaxed_in": "r²SCAN+rVV10", "starting_structure": "a calculated one from the Alexandria database"}}, "values": {"exfoliation_energy_meV_per_Å2": 14.3, "exfoliation_energy_meV_per_atom": 34, "exfoliation_energy_from_a_better_stacking_meV_per_Å2": 14.5, "layer_band_gap_eV": 1.09, "layer_gap_is_direct": null, "layer_least_direct_gap_eV": 1.15, "layer_least_direct_gap_at": "a point 0.6 of the way from Γ to M", "layer_band_gap_hse06_eV": 1.45, "layer_band_gap_with_spin_orbit_eV": 1.09, "layer_ionisation_energy_eV": 3.9, "layer_electron_affinity_eV": 2.81, "layer_magnetic_order": "none", "layer_thickness_between_outermost_nuclei_Å": 6.9, "layer_strain_when_freed_percent": 0.0, "layer_spacing_in_the_crystal_Å": 10.0, "shortest_contact_between_layers_Å": 3.89}, "ground_state": {"method": "r²SCAN+rVV10", "program": "dft", "energy_above_hull_meV_per_atom": 6, "magnetic_order": "none"}, "notes_on_the_results": {"notes": ["By an estimate from runs of rigid layers, the crystal would gain 0.2 meV/Å² by sliding its layers to another stacking.", "The layer's gap comes out indirect, with its valence top at a point 0.6 of the way from Γ to M and its conduction bottom at Γ, but by under 0.1 eV, too little for the method to settle.", "In HSE06, by the DFT code, at the same positions and without spin–orbit coupling, the layer's gap is 1.45 eV, indirect by 0.11 eV. The crystal's gap in HSE06 is 1.41 eV.", "In the DFT code's r²SCAN+rVV10, the layer's gap is 1.09 eV with spin–orbit coupling and 1.09 eV without.", "The remaining notes are on the crystal's structure and ground state.", "Learned potentials relaxed some other structures of this formula and put them higher, and DFT didn't calculate them, so one may still be lower.", "At its size, the gap in r²SCAN+rVV10 is typically 20 to 40% too narrow, by our tests, and can be under half the real one."]}, "run_times": {"this_property": ["r²SCAN+rVV10 single point, 6 runs (6 atoms): from 5 s (25 k-points, cell with vacuum) to 9 s (256 k-points) on 4 vCPUs (AMD EPYC), summing to 44 s.", "r²SCAN+rVV10 single point (6 atoms, 256 k-points): 6 s on 16 vCPUs (AMD EPYC).", "r²SCAN+rVV10 relaxation in a fixed cell, 2 runs (6 atoms, 64 k-points, cell with vacuum): 7 s (4 steps) and 7 s (5 steps) on 4 vCPUs (AMD EPYC).", "r²SCAN+rVV10 single point with band energies, 6 runs (6 atoms, 36 k-points, cell with vacuum): from 5 s (bands at 15 k-points) to 9 s (bands at 61 k-points) on 4 vCPUs (AMD EPYC), summing to 41 s.", "HSE06 single point with band energies, 2 runs (6 atoms): 18 s (98 k-points, bands at 2 k-points, cell with vacuum) and 19 s (121 k-points, bands at 4 k-points) on 16 vCPUs (AMD EPYC).", "r²SCAN+rVV10+SOC single point with band energies (6 atoms, 25 k-points, bands at 10 k-points, cell with vacuum): 6 s on 16 vCPUs (AMD EPYC).", "Together these used 20 vCPU-minutes."]}}